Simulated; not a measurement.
{"formula": "Ce2O3", "space_group": "Ia-3", "property": "electronic permittivity and Born charges", "method": {"name": "HSE06 perturbation theory, with the ions held, on the structure from r²SCAN+U (U = 1 eV on Ce), in its magnetic order", "program": "dft", "known_error": "In our tests of HSE06 on 15 magnetic insulators, beside four in which it gave no value or didn't finish, the electronic permittivity was typically 6% from the measured one, and no crystal's mean error was much over 10%, except in two compounds of Eu, whose values were 20 and 51% too high."}, "notes": ["The indices and the reflectance, at normal incidence, hold well below the gap and above the vibrations, and the polarisability is by Clausius and Mossotti's relation.", "Tensors have x along a and y in the plane of a and b, and a Born tensor is that of the atom at its site's listed position, with a row for each direction of the field. An element's sites are numbered in the structure's order.", "The structure's stability wasn't tested in HSE06.", "The remaining notes are on the crystal's structure and ground state.", "In our tests on UO₂, CeO₂ and CeF₃, the gap in r²SCAN+U was about 1 to 3 eV too narrow (against the measured gaps in Chen and Kaltsoyannis, J. Phys. Chem. C 126, 11426, 2022; Lukens et al., Chemical Science, 2023; and Itoh et al., Journal of Luminescence, 2009).", "r²SCAN+U can choose the wrong magnetic order, or give one to a crystal that really has none."], "caution": "Some of these results are doubtful; see the notes after them.", "structure": {"cell": {"a": 11.23}, "sites": [["Ce", "8a", 0, 0, 0], ["Ce", "24d", 0.279, 0, 0.25], ["O", "48e", 0.101, 0.1394, 0.6292]], "relaxed_in": "r²SCAN+U (U = 1 eV on Ce)", "starting_structure": "a calculated one from the Materials Project"}, "values": {"electronic_permittivity": 3.88, "refractive_index": 1.97, "principal_refractive_indices": [1.969, 1.969, 1.969], "birefringence": 0.0, "reflectance_below_the_gap": 0.107, "electronic_polarisability_Å3_per_formula_unit": 10.3, "electronic_permittivity_tensor": [[3.88, 0, 0], [0, 3.88, 0], [0, 0, 3.88]], "born_charges_e": [{"site": "Ce1", "mean": 3.97, "tensor": [[3.97, -0.57, -0.5], [-0.5, 3.97, -0.57], [-0.57, -0.5, 3.97]]}, {"site": "Ce2", "mean": 3.86, "tensor": [[3.75, 0, 0], [0, 3.8, 0.45], [0, 0.49, 4.04]]}, {"site": "O", "mean": -2.59, "tensor": [[-2.47, 0, 0.26], [0.03, -2.46, -0.23], [0.25, -0.23, -2.85]]}]}, "measured": ["Measured on Ce2O3 (P-3m1): refractive index 2.19.", "Measured on Ce2O3 (P-3m1): refractive index 1.95."], "ground_state": {"method": "r²SCAN+U", "program": "dft", "energy_above_hull_meV_per_atom": 0, "magnetic_order": "ferromagnetic", "kind_of_order_is_decided_in_this_method": false}, "notes_on_the_results": {"notes": ["Where the gap without exact exchange is narrow or closed, as it is here, HSE06's electronic permittivity can be far off.", "The remaining notes are on the crystal's structure and ground state.", "The magnetic order is undecided, since the lowest states are too close to rank with confidence.", "The electrons with a U may settle in several states, and the search for others didn't end, so a lower one may have been missed."]}, "run_times": {"this_property": ["HSE06 single point (40 atoms, 3×3×3 k-mesh, spin-polarised): 38 min on 16 vCPUs (Intel Xeon).", "HSE06 DFPT permittivity and Born charges with their ground state (40 atoms, 3×3×3 k-mesh, spin-polarised): 2.6 h on 32 vCPUs (Intel Xeon).", "Together these used 94 vCPU-hours."]}}